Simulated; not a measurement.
{"formula": "BaAu2BiAs", "space_group": "P2_1/m", "property": "orbital make-up of the electronic states", "method": {"name": "r²SCAN+rVV10, with Löwdin's projections of the states", "program": "our DFT code", "known_error": "In our tests on 61 crystals, our DFT code and VASP agreed within 0.05 eV on a centre and 1 point on a share nine times in ten, but another choice of orbitals often changes a share by 10 to 60% of itself, and typically moves a centre by 0.1 eV, or by 0.3 for an early metal's d and 0.7 for a metal's p."}, "notes": ["Our DFT code projects the states on free atoms' orbitals, made orthogonal by Löwdin's method, and our own script averages over energy, so counts and shares are approximate.", "A shell's centre is the mean energy of the middle 80% of its filled states, over all its element's atoms, and its marks are the means around their 10% and 90% points. Its count includes its share of the bonds, so a formally empty shell has one too.", "Energies are from the Fermi level, and states are counted down to −12 eV, or −17 for Ba 5p, Bi 6s, Bi 6p, As 4s and As 4p. A shell may have gaps between its marks, so its centre is a mean and needn't be a level. Weight in a distant band can pull a mark far out, and the centre too.", "Densities of states are of both spins, and are converged to about 5%, except beside narrow peaks and in dips. Those at the Fermi level are averaged over about 0.1 eV, so beside a steep edge they take in its tail.", "The rest of the states lies in shells that aren't named, such as most elements' outer s, or in no orbital, as between the atoms. Most metals' empty p shells aren't projected on, so their neighbours' counts and shares take in part of that weight.", "The empty d shell of Ba is projected on for the shares, and not for the counts.", "The d shell of Ba is wide enough to take in part of the neighbours' states, so its weight at the Fermi level can be too high.", "These states are calculated without spin–orbit coupling, which would split Au 5d, Ba 5p and Bi 6p."], "values": {"filled_shells": {"Ba 5p": {"electrons_per_atom": 6.0, "centre_eV": -13.82, "lower_mark_eV": -14.0, "upper_mark_eV": -13.1}, "Au 5d": {"electrons_per_atom": 9.7, "centre_eV": -4.7, "lower_mark_eV": -5.8, "upper_mark_eV": -3.2}, "Bi 6s": {"electrons_per_atom": 1.9, "centre_eV": -11.02, "lower_mark_eV": -12.8, "upper_mark_eV": -4.9}, "Bi 6p": {"electrons_per_atom": 3.6, "centre_eV": -3.09, "lower_mark_eV": -6.9, "upper_mark_eV": -0.7}, "As 4s": {"electrons_per_atom": 1.8, "centre_eV": -11.16, "lower_mark_eV": -12.4, "upper_mark_eV": -4.9}, "As 4p": {"electrons_per_atom": 4.1, "centre_eV": -3.38, "lower_mark_eV": -6.3, "upper_mark_eV": -0.7}}, "states_at_the_fermi_level_per_eV_per_atom": 0.25, "mean_states_per_eV_per_atom_in_ranges_from_the_fermi_level": {"−1.5 to 0 eV": 0.44, "−0.3 to 0 eV": 0.27, "0 to 0.3 eV": 0.24, "0 to 1.5 eV": 0.29}, "shares_at_the_fermi_level_percent": {"Bi 6p": 37, "As 4p": 22, "Au 5d": 14, "Ba 5d": 14, "Bi 6s": 3, "As 4s": 2, "the rest": 9}, "states_at_the_fermi_level_per_eV_per_atom_of_its_element": {"Ba 5d": 0.17, "Au 5d": 0.09, "Bi 6s": 0.039, "Bi 6p": 0.47, "As 4s": 0.02, "As 4p": 0.27}}, "structure": {"cell": {"a": 4.871, "b": 4.638, "c": 11.316, "beta": 89.91}, "sites": [["Ba", "2e", 0.2393, 0.25, 0.2748], ["Au", "2e", 0.2705, 0.25, 0.8365], ["Au", "2e", 0.6883, 0.25, 0.4845], ["Bi", "2e", 0.7529, 0.25, -0.0006], ["As", "2e", 0.1946, 0.25, 0.6162]], "relaxed_in": "r²SCAN+rVV10", "starting_structure": "a calculated one from the Open Quantum Materials Database"}, "ground_state": {"method": "r²SCAN+rVV10", "program": "our DFT code", "energy_above_hull_meV_per_atom": 38, "magnetic_order": "none"}, "notes_on_the_results": {"notes": ["Within 1.5 eV of the Fermi level the density of states, per eV and atom and averaged over about 0.1 eV, is highest (0.64) at the upper end of that range. Within 1.5 eV of the Fermi level it is lowest (0.15) at +0.80 eV."]}, "run_times": {"this_property": ["Our DFT code, r²SCAN+rVV10 single point with density of states, 2 runs (10 atoms, 224 k-points, 1,176-point k-mesh for the density of states): 70 to 85 s each on 16 vCPUs (AMD EPYC).", "Of these, the runs added for the analysis of the shells (methods run: r²SCAN+rVV10) used 19 vCPU-minutes.", "Of these, the runs added for the analysis of the Fermi level (methods run: r²SCAN+rVV10) used 23 vCPU-minutes.", "A calculation may also rest on runs that weren't added for it."]}}